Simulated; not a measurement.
{"formula": "Ca3IrO6", "space_group": "R-3", "property": "electronic permittivity and Born charges", "method": {"name": "HSE06 perturbation theory, with the ions held, on the structure from r²SCAN, in its magnetic order", "program": "dft", "known_error": "In our tests of HSE06 on 15 magnetic insulators, beside four in which it gave no value or didn't finish, the electronic permittivity was typically 6% from the measured one, and no crystal's mean error was much over 10%, except in two compounds of Eu, whose values were 20 and 51% too high, but no tested crystal had a moment on a 4d or 5d metal."}, "notes": ["The indices and the reflectance, at normal incidence, hold well below the gap and above the vibrations, and the polarisability is by Clausius and Mossotti's relation. A single permittivity is a mean over directions, and the single index and the reflectance follow from the mean electronic permittivity. The principal indices are listed lowest first, and the birefringence is their spread.", "Tensors have x along a and y in the plane of a and b, and a Born tensor is that of the atom at its site's listed position, with a row for each direction of the field. An element's sites are numbered in the structure's order.", "The structure's stability wasn't tested in HSE06.", "The values leave out spin–orbit coupling.", "The remaining notes are on the crystal's structure and ground state.", "With spin–orbit coupling a gap in r²SCAN is usually too narrow, so it needn't be nearer the real one than the gap without.", "The magnetic orders were compared without spin–orbit coupling, which is strong on Ir, and can change which is lowest.", "r²SCAN can choose the wrong magnetic order, or give one to a crystal that really has none."], "caution": "Some of these results are doubtful; see the notes after them.", "values": {"electronic_permittivity": 4.31, "refractive_index": 2.08, "principal_refractive_indices": [2.024, 2.1, 2.1], "birefringence": 0.076, "reflectance_below_the_gap": 0.122, "electronic_polarisability_Å3_per_formula_unit": 17.3, "electronic_permittivity_tensor": [[4.41, 0, 0], [0, 4.41, 0], [0, 0, 4.1]], "born_charges_e": [{"site": "Ca", "mean": 2.56, "tensor": [[2.26, -0.16, -0.17], [-0.08, 2.97, -0.19], [-0.58, 0.19, 2.45]]}, {"site": "Ir1", "mean": 6.25, "tensor": [[6.01, 0.04, 0], [-0.04, 6.01, 0], [0, 0, 6.75]]}, {"site": "Ir2", "mean": 6.38, "tensor": [[6.94, 0.15, 0], [-0.15, 6.94, 0], [0, 0, 5.25]]}, {"site": "O1", "mean": -2.32, "tensor": [[-1.83, 0.52, -0.54], [0.53, -2.91, 1.12], [-0.46, 1.1, -2.23]]}, {"site": "O2", "mean": -2.34, "tensor": [[-1.67, 0.59, -0.4], [0.57, -3.13, 1.03], [-0.3, 1.03, -2.22]]}]}, "structure": {"cell": {"a": 9.363, "c": 10.912}, "sites": [["Ca", "18f", 0.042, 0.2697, 0.204], ["Ir", "3a", 0, 0, 0], ["Ir", "3b", 0, 0, 0.5], ["O", "18f", 0.027, 0.1786, 0.8956], ["O", "18f", 0.027, 0.1861, 0.4034]], "relaxed_in": "r²SCAN", "starting_structure": "a calculated one from the Open Quantum Materials Database"}, "ground_state": {"method": "r²SCAN", "program": "dft", "energy_above_hull_meV_per_atom": 0, "magnetic_order": "ferrimagnetic"}, "notes_on_the_results": {"notes": ["Where the gap without exact exchange is narrow or closed, as it is here, HSE06's electronic permittivity can be far off.", "The remaining notes are on the crystal's structure and ground state.", "Its opposed Ir moments are equal, as in an antiferromagnet, and it counts as ferrimagnetic only because no symmetry relates their sites.", "Without a U, the gap in r²SCAN of a compound with moments on an open d shell can be several times too narrow."]}, "run_times": {"this_property": ["HSE06 single point (20 atoms, 32 k-points, spin-polarised): 46 s on 16 vCPUs (AMD EPYC).", "HSE06 DFPT permittivity and Born charges with their ground state (20 atoms, 32 k-points, spin-polarised): 19 min on 32 vCPUs (AMD EPYC).", "Together these used 10 vCPU-hours."]}}